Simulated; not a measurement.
{"formula": "TaW3", "space_group": "Fm-3m", "property": "dilute substitutional solute", "of": {"solute": "Si"}, "method": {"name": "r²SCAN supercell, relaxed in a fixed cell and corrected for its strain", "program": "dft", "known_error": "In pure non-magnetic metals, plain r²SCAN missed 22 measured heats of solution by 0.13 eV on average and up to 0.5, 32 changes of volume by 0.6 Å³ and up to 3.8, with transition metals' the worst, and 18 bindings with a vacancy by 0.07 eV and up to 0.2, and all three heats at saturation were 0.3 to 0.7 eV too high; no compound was checked."}, "notes": ["One atom of Si took the place of one of W or Ta in a supercell of 64 atoms that repeats every 11.1 Å, and the atoms were relaxed in the fixed cell. Each of three unlike sites was calculated.", "No site between the atoms was calculated. Each relaxation kept its starting symmetry, so a lower form with less would have been missed. Zero-point motion and the entropy of vibrations are left out.", "An element's sites are numbered in the order in which the structure lists them.", "The values leave out spin–orbit coupling."], "structure": {"cell": {"a": 6.39}, "sites": [["Ta", "4a", 0, 0, 0], ["W", "4b", 0.5, 0.5, 0.5], ["W", "8c", 0.25, 0.25, 0.25]], "relaxed_in": "r²SCAN", "starting_structure": "an ordered model of a disordered alloy, made by putting other elements into a structure from the Materials Project or the Crystallography Open Database and relaxing it with the learned potential PET-OMat"}, "values": {"replaces": "W", "site": ["W", "8c", 0.25, 0.25, 0.25], "heat_of_solution_from_its_element_eV": 0.57, "chemical_potential_of_the_replaced_atom_for_that_heat_from_its_element_eV": -0.03, "heat_of_solution_at_saturation_eV": 1.87, "change_of_volume_Å3_per_solute_atom": -2.2, "strongest_binding_with_a_neighbouring_vacancy_that_is_not_rare_at_that_chemical_potential_eV": 0.46, "that_vacancy_is_of": "W"}, "ground_state": {"method": "r²SCAN", "program": "dft", "energy_above_hull_meV_per_atom": 6, "magnetic_order": "none"}, "notes_on_the_results": {"notes": ["Its heat of solution on W2 is 0.57 eV, counted from Si (space group Fd-3m). That is for the growth of the host that favours the solute most, with a chemical potential, counted from the element at 0 K, of −0.03 eV for W, in equilibrium with solid TaW₂ from OQMD. It would be 0.94 eV on Ta and 1.01 eV on W1, in the growth that favours each. At saturation the heat on W2 is 1.87 eV, with chemical potentials, counted from the elements at 0 K, of −1.29 eV for Si and −0.03 eV for W, in equilibrium with solid TaW₅ from Alexandria and solid Ta₅Si₃ from the Materials Project. That heat depends on how stable solid TaW₅ really is, for which only a predicted structure was used. The higher that is, the less dissolves.", "Relaxing moves the nearest atoms: 4 Ta by under 0.01 Å on average; 10 W by 0.02 Å inwards on average. By the cell's stress and the host's bulk modulus, each atom of Si would shrink the crystal by 2.2 Å³, or 13% of a mean atom's volume. No moment was put on the solute.", "Its binding energy with a vacancy of W2 at 3.19 Å is 0.46 eV, so they attract. There the Si, which is on W2, moves 0.05 Å away from the empty site. With other neighbours it is 0.89 eV for W1 at 2.77 Å and 0.85 eV for Ta at 2.77 Å. Each is counted from the solute and the vacancy in cells of their own, with every cell corrected for its strain. A lone vacancy takes 3.85 eV on W2, 4.28 eV on Ta and 5.54 eV on W1, in the growth for which the heat of solution is given. A kind that takes over 0.3 eV more than the cheapest is rare, and its binding doesn't count."]}, "run_times": {"this_property": ["Choice of a supercell: 3 s on 16 vCPUs (AMD EPYC).", "r²SCAN single point, 3 runs (4 atoms, 3,456 k-points): 6 to 10 s each on 4 vCPUs (AMD EPYC), summing to 26 s.", "r²SCAN single point, 18 runs: from 26 s (63 atoms, 3×3×3 k-mesh, spin-polarised) to 5.6 min (63 atoms, 6×6×6 k-mesh) on 16 vCPUs (AMD EPYC), summing to 29 min.", "r²SCAN relaxation in a fixed cell, 18 runs (3×3×3 k-mesh): from 21 s (64 atoms, 3 steps) to 1.8 min (63 atoms, 6 steps) on 16 vCPUs (AMD EPYC), summing to 14 min.", "Together these used 11 vCPU-hours.", "Its runs, timed or not, include those on the perfect crystal, but not any shared ones behind its elements' energies and its competing phases."]}}